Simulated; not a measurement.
{"formula": "CsKUS3", "space_group": "C2/c", "property": "refractive index and optical absorption", "method": {"name": "r²SCAN+rVV10 by independent particles, moved to HSE06's gap, without excitons, local fields, phonons or spin–orbit coupling", "program": "dft", "known_error": "We have no test on magnets, and in our tests on 54 other crystals with direct gaps over 1.2 eV, it missed the refractive index measured below the gap by 3% on average."}, "notes": ["Spin–orbit coupling, which is left out, splits a partly filled f shell, and may change the gap and this spectrum markedly.", "The onsets share the error of HSE06's gap. We have no test on such magnets, and in our tests on four magnetic dioxides of actinides HSE06 missed the measured gap by 0.3 eV on average.", "Coordinates of k are in the reciprocal axes of the conventional cell.", "The remaining notes are on the crystal's structure and ground state.", "A partly filled 5f shell has several states in r²SCAN, and a calculation can end in one that is up to 0.1 eV per atom above the lowest, with another gap and another ranking of the magnetic orders.", "The ground state's moments on uranium are the spins alone, without the orbital moments that spin–orbit coupling brings. The real moments on uranium, and their order, may be quite different, or they may vanish.", "r²SCAN puts the filled 5f levels of uranium too high and the empty ones too low, so the real gap may be much wider than r²SCAN's.", "With spin–orbit coupling a gap in r²SCAN+rVV10 is usually too narrow, so it needn't be nearer the real one than the gap without.", "r²SCAN+rVV10 can choose the wrong magnetic order, or give one to a crystal that really has none."], "caution": "Some of these results are doubtful; see the notes after them.", "structure": {"cell": {"a": 7.43, "b": 15.386, "c": 7.268, "beta": 104.44}, "sites": [["Cs", "4e", 0, 0.2537, 0.25], ["K", "4e", 0, 0.5828, 0.25], ["U", "4e", 0, 0.9449, 0.25], ["S", "4e", 0, 0.7808, 0.25], ["S", "8f", 0.2183, 0.0503, 0.5026]], "relaxed_in": "r²SCAN+rVV10", "starting_structure": "a calculated one from the Alexandria database"}, "values": {"refractive_index_at_long_wavelengths": 1.96, "electronic_permittivity": 3.84, "refractive_index_at_589_nm": 2.05, "refractive_index_at_589_nm_by_polarisation": {"nearly perpendicular to the bc plane": 1.93, "along b": 2.06, "at 3° from c": 2.15}, "birefringence_at_long_wavelengths": 0.155, "birefringence_at_589_nm": 0.222, "abbe_number": null, "onset_of_direct_absorption_at_1_per_μm_eV": 2.56, "onset_above_band_gap_eV": 0.02, "onset_of_direct_absorption_at_10_per_μm_eV": 4.38, "direct_absorption_at_589_nm_per_μm": 0, "efficiency_of_an_ideal_solar_cell_0.5_μm_thick_by_direct_absorption_percent": 10.5}, "ground_state": {"method": "r²SCAN+rVV10", "program": "dft", "energy_above_hull_meV_per_atom": 87, "magnetic_order": "ferromagnetic", "kind_of_order_is_decided_in_this_method": false}, "notes_on_the_results": {"notes": ["Every transition is moved up by 1.86 eV, which makes the least direct gap 2.56 eV, as in HSE06. That is also its band gap, to within 0.02 eV.", "The transition across r²SCAN+rVV10's least direct gap, at the zone-boundary point k = (0.5, 0.5, 0), is weak: its Kane energy 2|p|²/m is 0.01 eV, as a mean over polarisations. No transition at that point up to 3.0 eV higher has a mean Kane energy of 1 eV.", "Some polarisation reaches 1 per μm at 2.56 eV, and at 2.76 eV all of them do, a spread of 0.21 eV. The first polarisation lies at 19° from c and the last at 3° from a, 53° apart.", "Up to 10 eV, the mean ε₂, smoothed by 0.1 eV, has peaks of 0.58 at 2.9 eV, 3.4 at 5.6 eV, 4.0 at 6.4 eV and 4.2 at 8.9 eV.", "The mean index rises by 0.1926 from 656 to 486 nm, for an Abbe number of 5.4, which doesn't count, since the crystal absorbs at or near those wavelengths.", "Sunlight (AM1.5G) offers 5.7 mA/cm² above the band gap of 2.54 eV, of which a film 500 nm thick on a mirror, with no reflection at its front, absorbs 5.1. With only the radiative loss of a perfect absorber with that gap, a film's efficiency would be 10.5%. That is as uncertain as the absorption near the edge.", "The shift exceeds the gap that it corrects, so the strength of the absorption near the edge is uncertain. Where that absorption is strong, the index is uncertain too, even at long wavelengths. In a magnet one shift for all transitions is crude, and those within an ion's own shell, which colour many such crystals, are missing. With uranium, spin–orbit coupling could lower the edge by anything from almost nothing to about 1.2 eV, and no value from this spectrum is corrected for that. If p, d or f levels of uranium form a band edge, spin–orbit coupling mixes them, which can brighten a weak or forbidden transition, though not one that parity forbids, and can shrink the spread between polarisations. r²SCAN+rVV10 misplaces the f levels of uranium, so the transitions from or to them are unreliable.", "The remaining notes are on the crystal's structure and ground state.", "The magnetic order is undecided, since the lowest states are too close to rank with confidence."]}, "run_times": {"this_property": ["HSE06 single point with band energies (12 atoms, 3×3×3 k-mesh, bands at 8 k-points, spin-polarised): 44 min on 16 vCPUs (Intel Xeon).", "PBEsol+U single point, 3 runs (12 atoms, 8 k-points, spin-polarised): 22 s to 1.7 min each on 4 vCPUs (Intel Xeon), summing to 2.8 min.", "PBEsol+U search for the lowest filling of the orbitals (12 atoms, 8 k-points, spin-polarised, light settings): 99 s on 4 vCPUs (Intel Xeon).", "HSE06 single point with band energies, with its SCF unconverged, 2 runs (12 atoms, 3×3×3 k-mesh, bands at 8 k-points, spin-polarised): 1.8 to 6.7 min each on 16 vCPUs (Intel Xeon).", "r²SCAN+rVV10 single point with independent-particle optics (12 atoms, 192 k-points, 94 empty bands, k·p interpolation between the k-points, spin-polarised): 13 min on 32 vCPUs (Intel Xeon).", "r²SCAN+rVV10 single point with independent-particle optics (12 atoms, 192 k-points, 1 k-point for the optics, 45 empty bands, spin-polarised): 7.1 min on 16 vCPUs (Intel Xeon).", "Together these used 23 vCPU-hours."]}}